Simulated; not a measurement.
{"formula": "Fe2O3", "space_group": "R-3c", "property": "Raman spectrum", "method": {"name": "harmonic modes at Γ, from force constants by displacements in r²SCAN+U, and Raman tensors by perturbation theory in PBEsol, with Placzek's formula for a powder's areas at 532 nm and 300 K, off resonance", "program": "The DFT code, with our own scripts for the modes, their symmetries and their areas", "known_error": "In our tests on 11 magnets with a gap, ten of them with a U, half of 62 measured Raman lines were met within 1.2%, and nine in ten within 3.8%."}, "notes": ["Strongest means of largest area. Widths aren't calculated, and a narrow line may stand taller.", "At third order the DFT code takes a magnet only in a GGA without a U, whose gap is usually far too narrow, and the response may then be several times too large. So the lines' areas, the permittivity and any longitudinal frequency are unsettled, and nothing that rests on them counts as a value.", "Only a few kinds of bond are examined in naming a mode's motion, so it may also stretch others.", "Scattering by magnons is left out.", "The remaining notes are on the crystal's structure and ground state.", "In our tests on oxides, the gap in r²SCAN with a U missed measured ones by 0.5 eV on average, and was about as often too wide as too narrow.", "r²SCAN+U can choose the wrong magnetic order, or give one to a crystal that really has none."], "caution": "Some of these results are doubtful; see the notes after them.", "values": {"lines_allowed_by_symmetry": 7, "strongest_line_cm-1": null, "strongest_line_percent_of_area": null, "strongest_line_efficiency_1e-9_per_cm_per_sr": null, "total_efficiency_1e-9_per_cm_per_sr": null, "lines": [{"frequency_cm-1": 227, "symmetry": "A1g", "area_percent_of_strongest": null, "kinetic_energy_and_motion": "Fe 98%"}, {"frequency_cm-1": 246, "symmetry": "Eg", "area_percent_of_strongest": null, "kinetic_energy_and_motion": "Fe 92%"}, {"frequency_cm-1": 292, "symmetry": "Eg", "area_percent_of_strongest": null, "kinetic_energy_and_motion": "O 93%"}, {"frequency_cm-1": 300, "symmetry": "Eg", "area_percent_of_strongest": null, "kinetic_energy_and_motion": "Fe 68%, O 32%"}, {"frequency_cm-1": 411, "symmetry": "Eg", "area_percent_of_strongest": null, "kinetic_energy_and_motion": "O 69%, Fe 31%"}, {"frequency_cm-1": 492, "symmetry": "A1g", "area_percent_of_strongest": null, "kinetic_energy_and_motion": "O 98%; stretches Fe–O"}, {"frequency_cm-1": 603, "symmetry": "Eg", "area_percent_of_strongest": null, "kinetic_energy_and_motion": "O 97%; stretches Fe–O"}], "optical_modes_by_where_symmetry_allows_them": {"Raman": "2A1g + 5Eg", "infrared": "2A2u + 4Eu", "neither Raman nor infrared": "2A1u + 3A2g"}, "mean_electronic_permittivity_in_PBEsol": null}, "structure": {"cell": {"a": 5.048, "c": 13.785}, "sites": [["Fe", "12c", 0, 0, 0.145], ["O", "18e", 0.3055, 0, 0.25]], "relaxed_in": "r²SCAN+U (U = 2.5 eV on Fe)", "starting_structure": "a measured one from the Crystallography Open Database"}, "measured": ["The measured highest Raman-active phonon that isn't an LO mode is 614 cm⁻¹, by Raman spectroscopy, on a powder (Kirik et al., Materials, 2023).", "A measured frequency includes anharmonicity, which a harmonic one leaves out, and a mode that the measurement doesn't see can lie higher."], "ground_state": {"method": "r²SCAN+U", "program": "dft", "energy_above_hull_meV_per_atom": 0, "magnetic_order": "antiferromagnetic"}, "notes_on_the_results": {"notes": ["This crystal's measured lines, matched by symmetry and order, are from Pattanayak et al. (arXiv:1904.07299).", "By the unsettled areas, the line of largest area, at 227 cm⁻¹ and of symmetry A1g, has an efficiency of 163858 × 10⁻⁹ per cm and steradian, and 38% of the area of all the lines. Together, they have 427020 × 10⁻⁹ per cm and steradian.", "The line at 292 cm⁻¹ is 77% as strong as the strongest, so the calculation's error could make them change places.", "In the vibration at 227 cm⁻¹, with the largest move of an atom taken as 0.1 Å, the first-order changes of length include −0.03 to +0.05 Å for Fe–O (1.95 to 2.12 Å long, and changing most at 2.12).", "With a least direct gap of only 0.53 eV in PBEsol, the Raman strengths are rough, and in our test a gap of 1.2 eV gave ZnO the wrong strongest line. They grow fast as a gap narrows, so any error in the gap shows in them, and a laser of 2.33 eV that is near the real gap, or above it, gives other strengths, by resonance.", "A separate calculation of its harmonic spectrum, by frozen waves, found no imaginary mode at its own wavevectors."]}, "run_times": {"this_property": ["r²SCAN+U finite-difference Γ-point phonons with their ground state (10 atoms, 162 k-points, spin-polarised): 5.8 min on 4 vCPUs (Intel Xeon 6975P-C).", "PBEsol single point, 3 runs (10 atoms, spin-polarised): from 4 s (108 k-points) to 12 s (432 k-points) on 4 vCPUs, summing to 25 s.", "PBEsol DFPT Raman tensors and χ⁽²⁾ with their ground state (10 atoms, 5×5×5 k-mesh, 12×12×12 k-mesh for the field's response in a reduced basis, spin-polarised): 64 min on 16 vCPUs (AMD EPYC).", "PBEsol single point with band energies, 3 runs (10 atoms, 432 k-points, spin-polarised): from 5 s (bands at 92 k-points) to 8 s (bands at 249 k-points) on 16 vCPUs (AMD EPYC), summing to 20 s.", "Together these used 18 vCPU-hours."]}}